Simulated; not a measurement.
{"formula": "UNiSi", "space_group": "Pnma", "property": "Bader charges", "method": {"name": "r²SCAN, with Bader's analysis of the density", "program": "our DFT code", "known_error": "In our tests on over 100 crystals, our DFT code's and VASP's mean charges of an element differed by 0.01 e in the median, and by about 0.3 e at most, in perchlorates, where our DFT code's match a calculation with all the electrons."}, "notes": ["A Bader charge is not an oxidation state: in a salt it's usually smaller, and in an alloy it also counts how the atoms share the space.", "Our own script averages the atoms' charges, and gives any maximum of the density on a bond between two like atoms of a non-metal or metalloid to those atoms.", "Electrons between the atoms, as in an electride, count as an atom's unless the density has a maximum there.", "The values leave out spin–orbit coupling.", "The remaining notes are on the crystal's structure and ground state.", "A partly filled 5f shell has several states in r²SCAN, and a calculation can end in one that is up to 0.1 eV per atom above the lowest, with another gap and another ranking of the magnetic orders. In our tests, r²SCAN's volumes for metals with moments on uranium ran from 4% too small to 7% too large.", "DFT can miss strong correlation in the 5f bands of uranium, so the real states at the Fermi level may be quite different.", "r²SCAN can give a metal moments that are too large, or that the real one lacks, and can choose the wrong order."], "caution": "The crystal's structure or ground state is in some doubt; see the notes after the results.", "values": {"mean_charges_e": {"U": 1.31, "Ni": -0.66, "Si": -0.66}, "mean_basin_volumes_Å3": {"U": 20.0, "Ni": 13.9, "Si": 16.7}}, "structure": {"cell": {"a": 7.044, "b": 4.195, "c": 6.861}, "sites": [["U", "4c", 0.0201, 0.25, 0.1972], ["Ni", "4c", 0.3139, 0.25, 0.9179], ["Si", "4c", 0.1894, 0.25, 0.5936]], "relaxed_in": "r²SCAN", "starting_structure": "a calculated one from the Materials Project"}, "ground_state": {"method": "r²SCAN", "program": "our DFT code", "energy_above_hull_meV_per_atom": 31, "magnetic_order": "antiferromagnetic"}, "notes_on_the_results": {"notes": ["The remaining notes are on the crystal's structure and ground state.", "The crystal's relaxation moved far from the starting structure.", "The ground state's moments on uranium are the spins alone, without the orbital moments that spin–orbit coupling brings. The real moments on uranium, and their order, may be quite different, and in many such metals they vanish.", "Its starting structure has U atoms only 2.65 Å apart, so it was also relaxed from the more open forms that r²SCAN gives UIrSi and URhSi. Its ground state, which is the lowest of the three, comes from one of those."]}, "run_times": {"this_property": ["Our DFT code, r²SCAN single point with Bader charges (24 atoms, 240 k-points, spin-polarised): 5.6 min on 16 vCPUs (Intel Xeon)."]}}